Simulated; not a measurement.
{"formula": "Ca3Pd2Au7", "space_group": "R-3m", "property": "optical response and colour of a metal", "method": {"name": "r²SCAN", "program": "dft", "known_error": "In our tests on 21 metals, its reflectance near 633 nm missed the measured one by 4 percentage points in the median, but by 19 to 28 in copper, TiN and AuAl₂, and in an earlier test by 38 in VN."}, "notes": ["The spectrum is that of independent particles, without local fields or spin–orbit coupling. The free electrons' damping isn't calculated, but taken as 0.1 eV. The transitions between bands are smeared by 0.1 eV, and their lifetimes, which would smooth peaks and dips, are left out.", "A reflectance is a flat surface's at normal incidence, and the colour is that of its mirror reflection in daylight. They and ε are means over polarisations. The film is free-standing and has that mean ε, and the sunlight is AM1.5G. The sphere is far smaller than the wavelength, and a value for a range is a mean over photon energy.", "r²SCAN puts the filled d bands of Au too high, so any transitions from them begin too low, in a true metal by some tenths of an eV.", "The lowest plasmon is taken as the first energy at which ε₁ rises through zero with an ε₂ under 2, or under 5 if that zero is sharp."], "structure": {"cell": {"a": 5.539, "c": 27.481}, "sites": [["Ca", "3a", 0, 0, 0], ["Ca", "6c", 0, 0, 0.1395], ["Pd", "6c", 0, 0, 0.333], ["Au", "3b", 0, 0, 0.5], ["Au", "18h", 0.165, 0.835, 0.2503]], "relaxed_in": "r²SCAN", "starting_structure": "a calculated one from the Alexandria database"}, "values": {"unscreened_plasma_energy_of_free_electrons_eV": 4.59, "least_unscreened_plasma_energy_over_polarisations_eV": 4.15, "polarisation_of_plasmon_and_onset": "across c", "lowest_plasmon_eV": null, "interband_onset_eV": null, "reflectance_percent": {"450 nm": 56, "550 nm": 54, "633 nm": 58, "650 nm": 60}, "permittivity_at_633_nm": {"ε1": -6.1, "ε2": 12}, "interband_ε2": {"0.5 eV": 108, "0.75 eV": 48, "1 eV": 30, "1.25 eV": 18, "1.5 eV": 15, "2 eV": 11, "3 eV": 7.4, "5 eV": 4.5}, "plasmonic_quality_−ε1/ε2_at_633_nm": 0.52, "colour_CIELAB": {"L*": 79, "a*": 2, "b*": 0, "C*": 2}, "sunlight_absorbed_by_an_opaque_piece_percent": 33, "daylight_through_a_10_nm_film_percent": 34, "width_of_hyperbolic_range_eV": 0.0, "absorption_of_a_small_sphere_in_water_um2_per_um3": {"400 to 700 nm": 26, "700 to 1350 nm": 5.5}, "mean_interband_ε2_from_800_to_2500_nm": 36}, "ground_state": {"method": "r²SCAN", "program": "dft", "energy_above_hull_meV_per_atom": 42, "magnetic_order": "none"}, "notes_on_the_results": {"notes": ["The free electrons' plasma energy is 4.59 eV (4.8 across c and 4.2 along c). The plasmon is given for light polarised across c, where the crystal conducts best. That polarisation's ε₁ first rises through zero at 4.05 eV, but with an ε₂ of 5.0 that is too damped to count as a plasmon. With such a loss a zero counts only if its width is under a fifth of its energy, and this one's width is 3.64 eV. That polarisation has no plasmon up to 24 eV.", "For light polarised across c, the ε₂ of the transitions between bands is already over 1 at 0.3 eV, the lowest energy that is looked at, so no onset is given.", "At 633 nm, depending on the polarisation, it reflects 57% across c and 60% along c, a contrast of 4 points by the unrounded values.", "The absorption of a small sphere of it in water has no strong, clear peak between 0.5 and 5 eV, but rises to 79 μm² per μm³ by 5 eV. The sphere's plasmon needs ε₁ near −3.5 and a small ε₂.", "From 5.46 eV to 6.26 eV, ε₁ is negative for one polarisation and positive for another, and that is the widest of several such stretches. But to count as hyperbolic it has to be larger in size than ε₂ in both, and no such range is 0.05 eV wide. Within that stretch it comes nearest at 5.80 eV, where ε is −0.56 + 4.3i across c and 0.76 + 3.0i along c."]}, "run_times": {"this_property": ["r²SCAN single point with independent-particle optics (12 atoms, 256 k-points, 196 bands, k·p interpolation between the k-points): 3.0 min on 4 vCPUs (Intel Xeon)."]}}